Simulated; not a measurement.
{"formula": "RbLiZnO2", "space_group": "I-4m2", "property": "band gap under pressure", "method": {"name": "r²SCAN, from cells of slightly less and more volume with the shape and atoms relaxed, at 0 K", "program": "dft", "known_error": "In our tests of r²SCAN on nine mostly stiff crystals without moments, the gap's dE/d ln V was on average 1.0 eV from the measured one and its dE/dP 7 meV per GPa, though a soft crystal's error per GPa can be many times that."}, "notes": ["The remaining notes are on the crystal's structure and ground state.", "The gap in r²SCAN is typically 20 to 30% too narrow, by our tests."], "structure": {"cell": {"a": 3.488, "c": 11.495}, "sites": [["Rb", "2a", 0, 0, 0], ["Li", "2c", 0, 0.5, 0.25], ["Zn", "2d", 0, 0.5, 0.75], ["O", "4e", 0, 0, 0.3322]], "relaxed_in": "r²SCAN", "starting_structure": "a calculated one, made by putting other elements into a structure from the Materials Project or the Crystallography Open Database and relaxing it with the learned potential PET-OMat"}, "values": {"gap_slope_with_pressure_meV_per_GPa": 79.3, "gap_slope_with_log_volume_eV": -4.38, "least_direct_gap_slope_with_log_volume_eV": -3.41, "hydrostatic_bulk_modulus_GPa": 55.3}, "ground_state": {"method": "r²SCAN", "program": "dft", "energy_above_hull_meV_per_atom": 0, "band_gap_eV": 2.87, "magnetic_order": "none"}, "notes_on_the_results": {"notes": ["With 2% less and more volume (steps of 0.02 in ln V), and the shape and atoms relaxed, the pressure changes by +1.15 and −1.06 GPa, which is a bulk modulus of 55.3 GPa. Each 1% of volume changes a by 0.27% and c by 0.45%.", "The r²SCAN gap changes by +88 meV when squeezed and by −87 meV when stretched, so dE/d ln V is −4.38 eV and dE/dP is 79.3 meV per GPa.", "The least direct gap changes by +69 meV when squeezed and by −68 meV when stretched, so its dE/d ln V is −3.41 eV and its dE/dP is 61.8 meV per GPa."]}, "run_times": {"this_property": ["r²SCAN relaxation in a fixed cell, 5 runs (5 atoms, 512 k-points): from 11 s (1 step) to 18 s (2 steps) on 4 vCPUs (Intel Xeon), summing to 66 s.", "r²SCAN single point with band energies, 3 runs (5 atoms, 147 k-points): from 5 s (bands at 40 k-points) to 7 s (bands at 51 k-points) on 4 vCPUs (Intel Xeon), summing to 17 s.", "Together these used 5.5 vCPU-minutes."]}}